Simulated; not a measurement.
{"formula": "La2NiZn7", "space_group": "P-4m2", "property": "electric field gradients and quadrupole couplings", "method": {"name": "r²SCAN", "program": "our DFT code", "known_error": "In our tests on 74 crystals, 83 quadrupole couplings of various elements lay typically 10% from the measured ones, and within 25% four times in five, though small ones can be far off."}, "notes": ["The gradients are for atoms at rest. Vzz is the tensor's principal value of largest size. A coupling is the size of eQVzz/h, for the isotope's tabulated quadrupole moment Q (Stone, IAEA, INDC(NDS)-0833, 2021). A site's number counts its element's sites in the structure's order.", "The gradient at Ni is less sure than the known error says. In our repeats of gradients over 0.3 × 10²¹ V/m² that passed our other checks, our DFT code's and VASP's sizes differed by over a quarter at 17 of 48 sites of Ni and 12 of 44 of Ir, against 4% of all others."], "caution": "Some of these results are doubtful; see the notes after them.", "structure": {"cell": {"a": 4.365, "c": 9.859}, "sites": [["La", "2g", 0, 0.5, 0.2386], ["Ni", "1a", 0, 0, 0], ["Zn", "1b", 0.5, 0.5, 0], ["Zn", "1c", 0.5, 0.5, 0.5], ["Zn", "1d", 0, 0, 0.5], ["Zn", "2g", 0, 0.5, 0.6311], ["Zn", "2g", 0, 0.5, 0.8831]], "relaxed_in": "r²SCAN", "starting_structure": "a calculated one from the Alexandria database"}, "values": {"sites": {"La": {"Vzz_1e21_V_per_m2": -4.71, "asymmetry": 0.67, "Vzz_axis": "at right angles to c", "isotope": "139La", "quadrupole_coupling_size_MHz": 23.5, "highest_NQR_line_MHz": 4.78}, "Ni": {"Vzz_1e21_V_per_m2": 3.74, "asymmetry": 0.0, "isotope": "61Ni", "quadrupole_coupling_size_MHz": 14.7, "highest_NQR_line_MHz": 7.33}, "Zn1": {"Vzz_1e21_V_per_m2": 0.09, "asymmetry": 0.0, "isotope": "67Zn", "quadrupole_coupling_size_MHz": 0.254, "highest_NQR_line_MHz": 0.076}, "Zn2": {"Vzz_1e21_V_per_m2": -1.03, "asymmetry": 0.0, "isotope": "67Zn", "quadrupole_coupling_size_MHz": 3.04, "highest_NQR_line_MHz": 0.911}, "Zn3": {"Vzz_1e21_V_per_m2": -1.47, "asymmetry": 0.0, "isotope": "67Zn", "quadrupole_coupling_size_MHz": 4.34, "highest_NQR_line_MHz": 1.3}, "Zn4": {"Vzz_1e21_V_per_m2": 0.63, "asymmetry": 0.02, "isotope": "67Zn", "quadrupole_coupling_size_MHz": 1.85, "highest_NQR_line_MHz": 0.556}, "Zn5": {"Vzz_1e21_V_per_m2": -0.6, "asymmetry": 0.37, "isotope": "67Zn", "quadrupole_coupling_size_MHz": 1.77, "highest_NQR_line_MHz": 0.519}}}, "ground_state": {"method": "r²SCAN", "program": "our DFT code", "energy_above_hull_meV_per_atom": 50, "magnetic_order": "none"}, "notes_on_the_results": {"notes": ["At Ni, Zn1, Zn2, Zn3, Zn4 and Zn5, a coarser mesh of k-points may change the gradient by up to a quarter, or by 0.04 × 10²¹ V/m² where it is small."]}, "run_times": {"this_property": ["Our DFT code, r²SCAN single point with electric field gradients (10 atoms, 2,028 k-points): 28 s on 16 vCPUs (AMD EPYC).", "Our DFT code, r²SCAN single point with electric field gradients (10 atoms, 968 k-points): 56 s on 4 vCPUs (AMD EPYC).", "Together these used 11 vCPU-minutes."]}}